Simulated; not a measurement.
{"formula": "HfTi2Se4", "space_group": "C2/m", "property": "relaxed structure and formation energy", "method": {"name": "r²SCAN", "program": "dft", "known_error": "On compounds other than oxides and halides in our tests, it missed measured formation enthalpies by 0.06 eV per atom and volumes by 1.6% on average. Its competing phases and elements may have used any of our builds. Put on one zero, their energies agreed within 0.13 meV per atom in nine of ten, but about one magnetic run in fifty ended in another state."}, "notes": ["A learned potential took the relaxation's first steps, and DFT finished it. No distortion of lower symmetry was looked for, except any that an order of spins or orbitals brings, so the crystal may be unstable against one.", "The values with spin–orbit coupling rest on a further run, with no atom moved and the spins started along c. All the others leave it out.", "The hull is built from a list of measured and predicted phases of these elements, in the same method. Most of those were relaxed by a learned potential and then loosely by DFT, which in a few left the potential's cell as it was.", "In our tests the cohesive energies of 22 transition metals missed by 0.4 eV per atom on average, and a compound carries its elements' errors in proportion.", "The states at the Fermi level are averaged over about 0.1 eV.", "A label such as Se1 counts that element's sites, in the structure's order.", "The formation energy is relative to hcp Hf, ω-Ti (lower in r²SCAN than its usual form) and trigonal Se.", "Our list of phases has no other structure of this formula, so none was compared.", "Without a U, r²SCAN can turn an insulating sulfide or selenide with moments into a metal, as r²SCAN did GaV₄S₈ in our tests, though most such metals had no gap in HSE06 either.", "r²SCAN can give a metal moments that are too large, or that the real one lacks, and can choose the wrong order."], "caution": "Some of these results are doubtful; see the notes after them.", "values": {"formation_energy_eV_per_atom": -1.358, "energy_above_hull_meV_per_atom": 40, "cohesive_energy_eV_per_atom": 5.05, "band_gap_eV": 0.0, "states_at_fermi_level_per_eV_per_atom": 0.35, "unenhanced_sommerfeld_coefficient_mJ_per_K2_per_mol_of_atoms": 0.83, "density_g_per_cm3": 6.64, "volume_Å3_per_atom": 21.1, "magnetic_order": "antiferromagnetic", "kind_of_order_is_decided_in_this_method": true, "net_moment_μB_per_formula_unit": 0.0, "formation_energy_with_spin_orbit_eV_per_atom": -1.356, "band_gap_with_spin_orbit_eV": 0.0, "states_at_fermi_level_with_spin_orbit_per_eV_per_atom": 0.35, "dimensions_of_bonding": 3, "is_polar": false, "nearest_neighbours_Å": {"Ti–Se": 2.55, "Hf–Se": 2.65}, "neighbours": {"Hf": "6 Se (2 at 2.65 and 4 at 2.70 Å) and 2 Ti at 3.13 Å [HfSe₆ octahedron, angles 86 to 94°]", "Ti": "6 Se at 2.55 to 2.86 Å, 1 Hf at 3.13 Å and 2 Ti at 3.20 Å [TiSe₆ octahedron, uneven bonds, angles 78 to 103°]", "Se1": "3 Ti (1 at 2.55 and 2 at 2.57 Å) and 1 Hf at 2.65 Å", "Se2": "2 Hf at 2.70 Å and 3 Ti (2 at 2.72 and 1 at 2.86 Å)"}, "shortest_distances_of_other_pairs_Å": {"Hf–Hf": 3.67}, "lowest_mixture_of_other_formulas": [{"formula": "TiSe", "space_group": "P-6m2", "share_of_atoms": 0.571, "formation_energy_eV_per_atom": -1.281, "structure_is_by_analogy": true}, {"formula": "HfSe2", "space_group": "P-3m1", "share_of_atoms": 0.429, "formation_energy_eV_per_atom": -1.554, "structure_is_from": "the Materials Project"}], "energy_above_that_mixture_meV_per_atom": 40}, "structure": {"cell": {"a": 13.851, "b": 3.674, "c": 6.542, "beta": 117.47}, "sites": [["Hf", "2a", 0, 0, 0], ["Ti", "4i", 0.2533, 0, 0.3032], ["Se", "4i", 0.1133, 0, 0.4552], ["Se", "4i", 0.3631, 0, 0.0259]], "relaxed_in": "r²SCAN", "before_relaxation": {"source": "a calculated one from the Alexandria database", "space_group": "C2/m", "cell": {"a": 13.936, "b": 3.579, "c": 6.585, "beta": 117.8}, "sites": [["Hf", "2a", 0, 0, 0], ["Ti", "4i", 0.2517, 0, 0.3069], ["Se", "4i", 0.1112, 0, 0.4546], ["Se", "4i", 0.36, 0, 0.0284]]}}, "notes_on_the_results": {"notes": ["Through its 6 Se, Hf shares faces with 2 Ti, edges with 2 Hf, and corners with 12 Ti. Through its 6 Se, Ti shares a face with 1 Hf, edges with 6 Ti, and corners with 6 Hf.", "In its magnetic order, a distortion strains the crystal by up to 0.7% and shifts atoms by up to 0.07 Å, which is averaged out in the structure that is given."]}, "run_times": {"relaxation_and_ground_state": ["The learned potential PET-MAD, first guess at the structure, which DFT may not use (7 atoms): 13 s on 4 vCPUs (Intel Xeon).", "r²SCAN single point, 9 runs (7 atoms): from 11 s (240 k-points, light settings) to 31 s (288 k-points, spin-polarised, light settings) on 4 vCPUs (AMD EPYC), summing to 3.2 min.", "r²SCAN single point, 16 runs (spin-polarised): from 14 s (14 atoms, 120 k-points, light settings) to 80 s (14 atoms, 384 k-points) on 16 vCPUs (AMD EPYC), summing to 7.5 min.", "r²SCAN relaxation, 5 runs (spin-polarised): from 23 s (7 atoms, 240 k-points, 7 steps) to 80 s (14 atoms, 150 k-points, 6 steps) on 16 vCPUs (AMD EPYC), summing to 4.3 min.", "r²SCAN single point (7 atoms, 240 k-points, spin-polarised, light settings): 3.2 min on 4 vCPUs (AMD EPYC).", "r²SCAN single point with band energies (14 atoms, 384 k-points, bands at 428 k-points, spin-polarised): 2.1 min on 16 vCPUs (AMD EPYC).", "r²SCAN single point with density of states (14 atoms, 4×4×4 k-mesh, 8×8×8 k-mesh for the density of states, spin-polarised): 45 s on 16 vCPUs (AMD EPYC).", "r²SCAN+SOC single point with density of states (14 atoms, 4×4×4 k-mesh, 8×8×8 k-mesh for the density of states): 2.9 min on 16 vCPUs (AMD EPYC).", "Together these used 5.1 vCPU-hours."]}}